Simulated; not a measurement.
{"formula": "Ba6Sn2NS", "space_group": "Fm-3m", "property": "magnetic ground state among collinear orders", "method": {"name": "r²SCAN+rVV10", "program": "dft", "known_error": "On metals with no moment on V to Ni or in an f shell in our tests, it told rightly whether a magnet has a net moment or is an antiferromagnet in 4 of 7, gave moments to 7 of 18 that have no magnetic order, and made weak magnets' moments several times too large. Its competing phases and elements may have used any of our builds. Put on one zero, their energies agreed within 0.13 meV per atom in nine of ten, but about one magnetic run in fifty ended in another state."}, "notes": ["The moments are spins alone, and a site's is that within a sphere whose radius is about 0.4 of its atom's shortest bond.", "The values leave out spin–orbit coupling."], "caution": "Some of these results are doubtful; see the notes after them.", "structure": {"cell": {"a": 11.463}, "sites": [["Ba", "24e", 0.2359, 0, 0], ["Sn", "8c", 0.25, 0.25, 0.25], ["N", "4a", 0, 0, 0], ["S", "4b", 0.5, 0.5, 0.5]], "relaxed_in": "r²SCAN+rVV10", "starting_structure": "a calculated one from the Alexandria database"}, "values": {"magnetic_order": "ferromagnetic", "kind_of_order_is_decided_in_this_method": false, "net_moment_μB_per_formula_unit": 0.23, "magnetisation_T": 0.007, "site_moments_μB": {"Sn": 0.06}, "spin_polarisation_at_fermi_level_percent": -25, "list_of_orders": [{"order": "parallel spins", "energy_meV_per_magnetic_atom": 0}, {"order": "no moments", "energy_meV_per_magnetic_atom": 0.3}]}, "ground_state": {"method": "r²SCAN+rVV10", "program": "dft", "energy_above_hull_meV_per_atom": 84}, "notes_on_the_results": {"notes": ["By their coarse meshes of k-points, the list's energies can be several meV off.", "The polarisation is averaged over about 0.1 eV, and is negative since it favours the minority spin.", "The magnetic order is undecided, since the lowest states are too close to rank with confidence. The values are for one of them. DFT often gives a metal weak moments that the real one lacks, so this one's may not be real.", "This is the lowest state found from four collinear starts. The list's distances and energies, per Sn, are from rougher runs with fewer k-points, on the structure relaxed from parallel spins. With the full k-points, and relaxed only where that promised a gain, the best other state lies 0.2 meV per Sn higher."]}}